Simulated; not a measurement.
{"formula": "TiCoIr2", "space_group": "P4/mmm", "property": "relaxed structure and formation energy", "method": {"name": "r²SCAN", "program": "dft", "known_error": "On magnetic metals in our tests, it missed measured formation enthalpies by 0.08 eV per atom and volumes by 2% on average. Its competing phases and elements may have used any of our builds. Put on one zero, their energies agreed within 0.13 meV per atom in nine of ten, but about one magnetic run in fifty ended in another state."}, "notes": ["A learned potential took the relaxation's first steps, and DFT finished it. No distortion of lower symmetry was looked for, except any that an order of spins or orbitals brings, so the crystal may be unstable against one.", "The values with spin–orbit coupling rest on a further run, with no atom moved and the spins started along c. All the others leave it out.", "The hull is built from a list of measured and predicted phases of these elements, in the same method. Most of those were relaxed by a learned potential and then loosely by DFT, which in a few left the potential's cell as it was.", "In our tests the cohesive energies of 22 transition metals missed by 0.4 eV per atom on average, and a compound carries its elements' errors in proportion.", "The states at the Fermi level are averaged over about 0.1 eV.", "The formation energy is relative to ω-Ti (lower in r²SCAN than its usual form), ferromagnetic fcc Co (lower in r²SCAN than its usual form) and fcc Ir.", "Our list of phases has no other structure of this formula, so none was compared.", "r²SCAN puts the magnetic metals Cr, Fe and Co too low in energy beside many of their compounds, so one that has been made can seem unstable, most of all where that element is among its competing phases. In our tests, the formation energies of CoSb, Co₂P, Zr₂Co, HfCo₂, FeGe, FeSi and Cr₃Si lay about 0.1 to 0.2 eV per atom above measured ones, but those of Pt's alloys with Cr or Fe (CrPt₃, FePt, FePt₃ and Fe₃Pt) lay about as far below.", "r²SCAN can give a metal moments that are too large, or that the real one lacks, and can choose the wrong order."], "values": {"formation_energy_eV_per_atom": -0.602, "energy_above_hull_meV_per_atom": 38, "cohesive_energy_eV_per_atom": 6.52, "band_gap_eV": 0.0, "states_at_fermi_level_per_eV_per_atom": 0.73, "unenhanced_sommerfeld_coefficient_mJ_per_K2_per_mol_of_atoms": 1.72, "density_g_per_cm3": 15.08, "volume_Å3_per_atom": 13.53, "magnetic_order": "antiferromagnetic", "kind_of_order_is_decided_in_this_method": true, "net_moment_μB_per_formula_unit": 0.0, "formation_energy_with_spin_orbit_eV_per_atom": -0.603, "band_gap_with_spin_orbit_eV": 0.0, "states_at_fermi_level_with_spin_orbit_per_eV_per_atom": 0.73, "dimensions_of_bonding": 3, "is_polar": false, "nearest_neighbours_Å": {"Co–Ir": 2.65, "Ti–Ir": 2.65}, "neighbours": {"Ti": "8 Ir at 2.65 Å and 4 Co at 2.73 Å [cuboctahedron]", "Co": "8 Ir at 2.65 Å and 4 Ti at 2.73 Å [cuboctahedron]", "Ir": "4 Ti at 2.65 Å, 4 Co at 2.65 Å and 4 Ir at 2.73 Å [cuboctahedron]"}, "shortest_distances_of_other_pairs_Å": {"Ti–Ti": 3.64, "Co–Co": 3.64}, "lowest_mixture_of_other_formulas": [{"formula": "Ti3Ir5", "space_group": "Cmmm", "share_of_atoms": 0.5, "formation_energy_eV_per_atom": -0.89, "structure_is_from": "Alexandria"}, {"formula": "TiIr3", "space_group": "Pm-3m", "share_of_atoms": 0.25, "formation_energy_eV_per_atom": -0.782, "structure_is_from": "the Materials Project"}, {"formula": "Co", "share_of_atoms": 0.25}], "energy_above_that_mixture_meV_per_atom": 38}, "structure": {"cell": {"a": 3.857, "c": 3.638}, "sites": [["Ti", "1a", 0, 0, 0], ["Co", "1c", 0.5, 0.5, 0], ["Ir", "2e", 0, 0.5, 0.5]], "relaxed_in": "r²SCAN", "before_relaxation": {"source": "a calculated one from the Alexandria database", "space_group": "P4/mmm", "cell": {"a": 3.833, "c": 3.703}, "sites": [["Ti", "1a", 0, 0, 0], ["Co", "1c", 0.5, 0.5, 0], ["Ir", "2e", 0, 0.5, 0.5]]}}, "run_times": {"relaxation_and_ground_state": ["The learned potential PET-OMat, first guess at the structure, which DFT may not use (4 atoms): 7 s on 4 vCPUs (Intel Xeon).", "r²SCAN single point, 11 runs: from 6 s (4 atoms, 150 k-points, spin-polarised) to 25 s (8 atoms, 432 k-points, spin-polarised, light settings) on 4 vCPUs (AMD EPYC), summing to 2.6 min.", "r²SCAN relaxation, 2 runs (4 atoms, 686 k-points, spin-polarised): 14 s (5 steps) and 15 s (4 steps) on 4 vCPUs (AMD EPYC).", "r²SCAN relaxation, 5 runs (spin-polarised): from 9 s (8 atoms, 350 k-points, 5 steps) to 21 s (4 atoms, 3,744 k-points, 5 steps) on 16 vCPUs (AMD EPYC), summing to 77 s.", "r²SCAN single point with band energies (8 atoms, 784 k-points, bands at 213 k-points, spin-polarised): 15 s on 16 vCPUs (AMD EPYC).", "r²SCAN single point with density of states (8 atoms, 250 k-points, 2,000-point k-mesh for the density of states, spin-polarised): 12 s on 16 vCPUs (AMD EPYC).", "r²SCAN+SOC single point with density of states (8 atoms, 250 k-points, 2,000-point k-mesh for the density of states): 33 s on 16 vCPUs (AMD EPYC).", "Together these used 50 vCPU-minutes."]}}